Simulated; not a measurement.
{"formula": "Na2CeBiS4", "space_group": "P2/m", "property": "refractive index and optical absorption", "method": {"name": "r²SCAN by independent particles, moved to HSE06's gap, without excitons, local fields, phonons or spin–orbit coupling", "program": "dft", "known_error": "In our test on PbTe, whose gap spin–orbit coupling nearly closes, this method falsely made it a solar cell of 28% efficiency."}, "notes": ["Spin–orbit coupling, which is left out, splits a partly filled f shell, and may change the gap and this spectrum markedly.", "The onsets share the error of HSE06's gap. We have no test on such magnets, and in our tests on 44 magnetic insulators of 3d metals HSE06 missed the measured gap by 0.7 eV on average.", "Coordinates of k are in the reciprocal axes of the conventional cell.", "The remaining notes are on the crystal's structure and ground state.", "r²SCAN leaves the 4f electron of trivalent Ce at the Fermi level, which can make an insulator a metal. A partly filled 4f shell has several states in r²SCAN, and a calculation can end in one that is up to 0.1 eV per atom above the lowest.", "The ground state's two gaps alone don't show whether spin–orbit coupling has inverted the bands.", "Beside the open 4f shell of trivalent Ce, Eu or Yb, the gap in r²SCAN usually opens at the 4f levels, and was 4 to 8 times too narrow in our tests on five oxides.", "With spin–orbit coupling a gap in r²SCAN is usually too narrow, unless the bands are inverted, so it needn't be nearer the real one than the gap without.", "r²SCAN can choose the wrong magnetic order, or give one to a crystal that really has none."], "caution": "Some of these results are doubtful; see the notes after them.", "values": {"refractive_index_at_long_wavelengths": 2.29, "electronic_permittivity": 5.26, "refractive_index_at_589_nm": 2.38, "refractive_index_at_589_nm_by_polarisation": {"perpendicular to the ab plane": 2.27, "along a": 2.42, "along b": 2.45}, "birefringence_at_long_wavelengths": 0.153, "birefringence_at_589_nm": 0.183, "abbe_number": 19, "onset_of_direct_absorption_at_1_per_μm_eV": 2.9, "onset_above_band_gap_eV": 0.32, "onset_of_direct_absorption_at_10_per_μm_eV": 4.92, "direct_absorption_at_589_nm_per_μm": 0, "efficiency_of_an_ideal_solar_cell_0.5_μm_thick_by_direct_absorption_percent": 4.0}, "structure": {"cell": {"a": 7.115, "b": 4.111, "c": 7.081, "beta": 109.54}, "sites": [["Na", "1a", 0, 0, 0], ["Na", "1e", 0.5, 0.5, 0], ["Ce", "1f", 0, 0.5, 0.5], ["Bi", "1g", 0.5, 0, 0.5], ["S", "2m", 0.2477, 0, 0.7363], ["S", "2n", 0.2561, 0.5, 0.2624]], "relaxed_in": "r²SCAN", "starting_structure": "a calculated one from the Alexandria database"}, "ground_state": {"method": "r²SCAN", "program": "dft", "energy_above_hull_meV_per_atom": 0, "magnetic_order": "ferromagnetic", "kind_of_order_is_decided_in_this_method": false}, "notes_on_the_results": {"notes": ["Spin–orbit coupling takes much of r²SCAN's gap, so this spectrum, which lacks it, may be far from the real one.", "Every transition is moved up by 1.98 eV, which makes the least direct gap 2.76 eV, as in HSE06. The band gap in HSE06 is 2.58 eV, and without a phonon or the flip of a spin nothing is absorbed between the two. The spectrum's run in the DFT code moved the transitions up by 1.46 eV, and our own script moved them from there to HSE06's direct gap, keeping their dipoles and finding the change in ε₁ by the Kramers–Kronig relation.", "The transition across r²SCAN's least direct gap, at the zone-boundary point k = (0.5, 0, 0), is weak: its Kane energy 2|p|²/m is 0.05 eV, as a mean over polarisations. The first transition at that point whose mean Kane energy is 1 eV or more lies 1.76 eV higher.", "Some polarisation reaches 1 per μm at 2.85 eV, and each has done so by 3.77 eV. But they don't all reach it at once until 4.79 eV.", "Up to 10 eV, the mean ε₂, smoothed by 0.1 eV, has peaks of 0.24 at 3.1 eV, 14 at 6.2 eV and 5.5 at 9.2 eV.", "The mean indices, the absorption, its onsets and the efficiency are from n and k averaged over the three principal polarisations, whose permittivities are the eigenvalues of the complex tensor. The electronic permittivity is the mean of those eigenvalues in the static limit, and so needn't be the mean index squared.", "Sunlight (AM1.5G) offers 5.2 mA/cm² above the band gap of 2.58 eV, of which a film 500 nm thick on a mirror, with no reflection at its front, absorbs 1.9 by direct transitions. With only the radiative loss of a perfect absorber with that gap, a film's efficiency would be 4.0%. That is as uncertain as the absorption near the edge.", "The shift exceeds the gap that it corrects, so the strength of the absorption near the edge is uncertain. Where that absorption is strong, the index is uncertain too, even at long wavelengths. In a magnet one shift for all transitions is crude, and those within an ion's own shell, which colour many such crystals, are missing. With Bi, spin–orbit coupling could lower the edge by anything from almost nothing to about 1.2 eV, and no value from this spectrum is corrected for that. If p, d or f levels of Bi form a band edge, spin–orbit coupling mixes them, which can brighten a weak or forbidden transition, though not one that parity forbids, and can shrink the spread between polarisations. r²SCAN misplaces the f levels of Ce, so the transitions from or to them are unreliable.", "The remaining notes are on the crystal's structure and ground state.", "The magnetic order is undecided, since the lowest states are too close to rank with confidence."]}, "run_times": {"this_property": ["HSE06 single point with band energies, 2 runs (8 atoms, 45 k-points, bands at 10 k-points, spin-polarised): 4.4 to 9.6 min each on 16 vCPUs (Intel Xeon).", "PBEsol+U single point (8 atoms, 12 k-points, spin-polarised): 2.2 min on 4 vCPUs (Intel Xeon).", "PBEsol+U single point (8 atoms, 12 k-points, spin-polarised): 16 s on 16 vCPUs (Intel Xeon).", "PBEsol+U search for the lowest filling of the orbitals (8 atoms, 12 k-points, spin-polarised, light settings): 22 s on 4 vCPUs (Intel Xeon).", "r²SCAN single point with independent-particle optics, 2 runs (8 atoms, 240 k-points, spin-polarised): 37 s (1 k-point for the optics, 25 empty bands) and 3.9 min (49 empty bands, k·p interpolation between the k-points) on 16 vCPUs (Intel Xeon).", "Together these used 5.2 vCPU-hours.", "Of these, the runs added for an absorption spectrum (methods run: r²SCAN) used 72 vCPU-minutes.", "A calculation may also rest on runs that weren't added for it."]}}